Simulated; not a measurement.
{"material": "amorphous Ta₆₄Zr₂₆Al₁₀ oxide", "family": "optical oxide films and glasses", "design": {"base": "Ta", "second": "Al", "second_percent": 10, "third": "Zr", "third_percent": 26, "fourth": null, "fourth_percent": 0}, "nominal_atomic_percent": {"Al": 3.06, "O": 69.42, "Ta": 19.57, "Zr": 7.95}, "method": "One cell of this glass, which learned potentials quenched from the melt and DFT then relaxed. One cell's values scatter about the glass's. Springs kept the hot anions from pairing. So fast a quench leaves more disorder than a real glass has, and the composition may really crystallise or unmix. VASP then calculated the cells in r²SCAN+rVV10 at one k-point, without spin. A learned potential proposes how the ions follow a strain or a field, and directions in which it slides are pinned. That can leave one cell's modulus a fifth too high. The moduli are Voigt's averages, an upper bound. Neighbours are counted within 1.32 times the cation's usual distance to its three nearest anions, and their means are over the cations. The mean bond length averages each kind of bond's median. The formation energy is from the elements' crystals and molecules, with no correction. The electrons' responses are plain r²SCAN's. The spectrum is of independent electrons on a finer mesh, with the empty bands raised by HSE06's shift. Tauc's line is fitted where α is 30,000 to 200,000 per cm, and no gap is given where it ends well below the cells' lowest transitions. The index is at 633 nm, from ε∞ in a finite field, with that spectrum's dispersion.", "check_against_measurements": {"summary": "Against measurements on dense films and bulk glasses of oxides and oxynitrides, this method's mean error, and its root-mean-square error in a change, were: density 1% low and 5% (45 cases); Young's modulus 18% low and 21% (29 cases); index 1% high and 3% (34 cases); dielectric constant κ 3% low and 37% (76 cases); Tauc gap 13% low and 23% (31 cases, and 1 with no value). Over amorphous materials of all sorts, they were 1% high and 2% for 50 bond lengths, and 1% high and 13% for 53 coordination numbers. No formation energy or thermal conductivity was compared.", "properties": {"density": {"bar": "met", "least_change_taken_as_resolved": "12%"}, "Young's modulus": {"bar": "missed, with an error in a change of 21% (23% among films), against a bar of 11% and 64% for predicting no change", "least_change_taken_as_resolved": "26%"}, "refractive index": {"bar": "missed, with an error in a change of 4.1% among films, against a bar of 3.5% and 19% for predicting no change", "least_change_taken_as_resolved": "7%"}, "dielectric constant κ": {"bar": "missed, with an error in a change of 37% (45% among films), against a bar of 15% and 90% for predicting no change", "least_change_taken_as_resolved": "57%"}, "Tauc gap": {"bar": "missed, with an error in a change of 23%, against a bar of 9% and 39% for predicting no change", "least_change_taken_as_resolved": "26%"}, "mean bond length": {"bar": "missed, with an error in a change of 2.7% among films, against a bar of 2% and 22% for predicting no change", "least_change_taken_as_resolved": "4%"}, "mean coordination number": {"bar": "missed, with an error in a change of 13% (15% among films), against a bar of 10% and 69% for predicting no change", "least_change_taken_as_resolved": "17%"}}}, "atoms_in_the_cell": {"Al": 3, "O": 68, "Ta": 19, "Zr": 8}, "density_g_per_cm3": 7.07, "youngs_modulus_gpa": 116.899, "mean_coordination": 5.9, "mean_bond_length_angstrom": 2.027, "formation_energy_ev_per_atom": -3.204, "static_dielectric_constant": 16.707, "refractive_index": 2.107, "tauc_gap_ev": 4.775, "bulk_modulus_gpa": 97.236, "shear_modulus_gpa": 44.974, "electronic_dielectric_constant": 4.274, "hse06_gap_between_levels_at_gamma_ev": 4.617, "failures": [], "structure_from_the_learned_potential": {"cubic_cell_side_angstrom": 10.827, "positions_angstrom": {"Al": [[9.501, 9.415, 10.742], [6.108, 1.694, 1.16], [5.733, 1.505, 6.748]], "O": [[2.038, 4.597, 7.287], [9.258, 3.994, 9.534], [0.796, 2.005, 3.288], [4.883, 8.733, 1.401], [5.575, 9.164, 9.249], [10.421, 1.41, 9.381], [5.731, 6.961, 4.894], [6.527, 6.626, 1.043], [5.839, 3.946, 3.508], [4.684, 1.423, 2.386], [3.063, 10.159, 9.985], [5.548, 0.389, 0.132], [6.465, 5.842, 7.212], [3.715, 5.622, 5.536], [9.432, 5.069, 2.927], [1.581, 2.203, 5.927], [2.242, 3.485, 1.265], [7.332, 1.886, 2.579], [7.609, 9.253, 0.294], [9.742, 1.128, 6.63], [3.29, 0.619, 4.393], [9.352, 4.342, 6.803], [2.336, 4.56, 3.477], [6.589, 0.953, 5.269], [10.057, 2.968, 1.257], [0.705, 10.789, 4.924], [8.656, 10.181, 9.148], [7.627, 1.624, 10.703], [7.775, 7.244, 9.021], [10.342, 6.442, 8.4], [10.238, 9.113, 6.767], [4.162, 5.399, 1.854], [10.799, 8.731, 3.19], [2.303, 9.951, 2.389], [4.091, 0.876, 6.949], [6.537, 0.847, 8.153], [2.299, 7.506, 9.093], [9.808, 10.532, 1.227], [8.047, 7.615, 3.037], [5.028, 6.752, 9.861], [1.25, 0.142, 7.748], [2.501, 9.249, 5.89], [0.391, 4.073, 4.855], [8.676, 6.733, 6.166], [2.577, 7.412, 3.867], [9.491, 0.666, 3.803], [2.373, 2.095, 9.329], [0.719, 5.956, 2.008], [10.48, 6.723, 4.516], [4.149, 4.467, 9.882], [0.173, 9.743, 9.673], [6.549, 10.092, 2.76], [9.119, 3.048, 4.373], [5.259, 3.253, 0.909], [6.784, 8.639, 6.898], [7.59, 5.046, 4.618], [1.28, 0.866, 0.748], [9.767, 7.816, 0.799], [7.444, 4.329, 1.289], [1.313, 4.96, 9.747], [2.582, 7.52, 0.926], [3.883, 3.211, 4.916], [4.648, 9.11, 4.482], [1.531, 7.028, 6.385], [4.37, 7.7, 7.242], [6.871, 4.754, 9.569], [8.132, 9.47, 4.804], [5.929, 3.224, 6.683]], "Ta": [[10.593, 1.817, 5.033], [6.726, 8.353, 1.645], [7.71, 3.783, 2.995], [1.314, 6.258, 8.157], [9.309, 2.443, 10.462], [9.916, 7.173, 2.516], [1.568, 0.389, 9.847], [2.593, 6.367, 2.33], [9.459, 5.134, 5.15], [2.541, 3.713, 10.231], [2.556, 0.411, 6.042], [6.711, 10.634, 9.635], [2.339, 4.123, 5.497], [10.171, 10.566, 7.916], [7.63, 0.276, 3.94], [3.828, 7.724, 5.472], [5.793, 5.03, 0.133], [7.375, 7.836, 5.383], [6.054, 7.371, 8.318]], "Zr": [[4.025, 3.336, 2.696], [3.706, 8.316, 10.307], [4.125, 10.312, 2.906], [0.435, 3.884, 2.571], [0.472, 10.82, 2.479], [5.618, 4.71, 5.541], [0.62, 8.531, 5.254], [8.501, 5.469, 8.319]]}}, "structure_relaxed_by_dft": {"cubic_cell_side_angstrom": 10.782, "positions_angstrom": {"Al": [[9.433, 9.37, 10.685], [6.07, 1.683, 1.163], [5.721, 1.517, 6.733]], "O": [[2.068, 4.561, 7.293], [9.228, 3.964, 9.539], [0.819, 2.003, 3.289], [4.854, 8.622, 1.446], [5.534, 9.116, 9.218], [10.358, 1.389, 9.327], [5.696, 6.924, 4.861], [6.564, 6.578, 0.995], [5.815, 3.95, 3.478], [4.667, 1.436, 2.405], [3.056, 10.134, 9.955], [5.476, 0.358, 0.174], [6.46, 5.836, 7.161], [3.708, 5.608, 5.519], [9.393, 5.052, 2.916], [1.559, 2.201, 5.923], [2.229, 3.5, 1.248], [7.298, 1.879, 2.571], [7.553, 9.229, 0.302], [9.669, 1.105, 6.59], [3.296, 0.607, 4.389], [9.37, 4.291, 6.791], [2.349, 4.578, 3.466], [6.535, 0.959, 5.244], [9.991, 2.923, 1.294], [0.712, 10.746, 4.902], [8.602, 10.118, 9.106], [7.55, 1.601, 10.662], [7.769, 7.212, 9.001], [10.316, 6.432, 8.366], [10.206, 9.043, 6.708], [4.158, 5.41, 1.799], [10.733, 8.724, 3.145], [2.292, 9.941, 2.37], [4.075, 0.92, 6.957], [6.515, 0.835, 8.123], [2.301, 7.495, 9.057], [9.742, 10.542, 1.173], [8.003, 7.567, 3.072], [5.006, 6.717, 9.84], [1.228, 0.12, 7.705], [2.502, 9.217, 5.905], [0.398, 4.067, 4.819], [8.671, 6.695, 6.168], [2.534, 7.409, 3.854], [9.462, 0.67, 3.772], [2.346, 2.075, 9.228], [0.711, 5.942, 1.996], [10.456, 6.704, 4.489], [4.147, 4.433, 9.769], [0.163, 9.681, 9.629], [6.528, 10.054, 2.739], [9.074, 3.036, 4.355], [5.199, 3.226, 0.877], [6.768, 8.607, 6.884], [7.562, 5.035, 4.61], [1.268, 0.918, 0.728], [9.663, 7.776, 0.789], [7.411, 4.266, 1.247], [1.31, 4.942, 9.718], [2.492, 7.547, 0.922], [3.873, 3.195, 4.909], [4.62, 9.061, 4.461], [1.578, 6.974, 6.339], [4.349, 7.652, 7.241], [6.833, 4.711, 9.475], [8.096, 9.434, 4.803], [5.958, 3.227, 6.677]], "Ta": [[10.547, 1.816, 5.028], [6.715, 8.287, 1.664], [7.685, 3.773, 2.979], [1.33, 6.23, 8.135], [9.256, 2.395, 10.447], [9.885, 7.133, 2.499], [1.543, 0.384, 9.787], [2.59, 6.371, 2.308], [9.431, 5.122, 5.147], [2.548, 3.675, 10.156], [2.554, 0.423, 6.036], [6.665, 10.593, 9.624], [2.331, 4.119, 5.486], [10.108, 10.489, 7.866], [7.6, 0.283, 3.93], [3.796, 7.68, 5.477], [5.769, 5.0, 0.103], [7.348, 7.782, 5.365], [6.042, 7.345, 8.295]], "Zr": [[4.004, 3.334, 2.677], [3.691, 8.293, 10.29], [4.125, 10.265, 2.892], [0.451, 3.865, 2.551], [0.466, 0.03, 2.439], [5.602, 4.69, 5.516], [0.645, 8.506, 5.19], [8.487, 5.429, 8.294]]}}, "run_times": ["melt and quench on the learned potential PET-MAD-S 1.6 (with VASP's single points, to correct its pressure), 6 runs (98 to 102 atoms): 7,141 to 7,590 s each on 4 vCPUs (AMD EPYC).", "r²SCAN+rVV10 relaxation in VASP, 6 runs (98 to 102 atoms): 334 to 824 s each on 16 vCPUs (AMD EPYC, Intel Xeon).", "r²SCAN response to a field in VASP, 4 runs (98 atoms): 1,769 to 2,023 s each on 16 vCPUs (AMD EPYC).", "r²SCAN+rVV10 force constants in VASP, 4 runs (98 atoms): 444 to 860 s each on 16 vCPUs (AMD EPYC, Intel Xeon).", "r²SCAN+rVV10 elastic constants in VASP, 6 runs (98 to 102 atoms): 707 to 1,344 s each on 16 vCPUs (AMD EPYC, Intel Xeon).", "HSE06 levels in VASP, 4 runs (98 atoms): 200 to 258 s each on 16 vCPUs (AMD EPYC, Intel Xeon).", "r²SCAN optical spectrum in VASP, 4 runs (98 atoms): 554 to 793 s each on 16 vCPUs (AMD EPYC)."]}